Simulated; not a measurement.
{"formula": "Li2PbNpCl8", "space_group": "P-1", "property": "orbital make-up of the electronic states", "method": {"name": "r²SCAN+U (U = 1 eV on Np), with Löwdin's projections of the states", "program": "dft", "known_error": "We haven't tested it with a U on an f shell, and without a U another choice of orbitals often changes a share by 10 to 60% of itself, and typically moves a centre by 0.1 eV, or by 0.3 for an early metal's d and 0.7 for a metal's p."}, "notes": ["The DFT code projects the states on free atoms' orbitals, made orthogonal by Löwdin's method, and our own script averages over energy, so counts and shares are approximate.", "A shell's centre is the mean energy of the middle 80% of its filled states, over all its element's atoms, and its marks are the means around their 10% and 90% points. Its count includes its share of the bonds, so a formally empty shell has one too.", "Energies are from the valence-band top, and states are counted down to −12 eV, or −17 for Pb 6s, Pb 6p, Np 6d and Cl 3p. A shell may have gaps between its marks, so its centre is a mean and needn't be a level. Weight in a distant band can pull a mark far out, and the centre too.", "The U lowers the filled states of the shell that it acts on and raises the empty ones, so these figures depend on its size.", "In reality the 5f states of Np are much changed by spin–orbit coupling and by correlation, which are left out, so their figures are only a rough guide.", "The shares of the highest filled and the lowest empty state are means over any states that are degenerate with them. Those within 0.3 eV can differ, since a flatter band nearby can outweigh that state.", "The rest of the states lies in shells that aren't named, such as most elements' outer s, or in no orbital, as between the atoms. Most metals' empty p shells aren't projected on, so their neighbours' counts and shares take in part of that weight.", "The d shell of Np is wide enough to take in part of the neighbours' states, so its weight in the filled states can be too high.", "These states are calculated without spin–orbit coupling, which would split Pb 6p.", "The remaining notes are on the crystal's structure and ground state.", "The ground state's moments on neptunium are the spins alone, without the orbital moments that spin–orbit coupling brings. The real moments on neptunium, and their order, may be quite different, or they may vanish.", "r²SCAN+U can choose the wrong magnetic order, or give one to a crystal that really has none."], "caution": "The crystal's structure or ground state is in some doubt; see the notes after the results.", "structure": {"cell": {"a": 6.456, "b": 6.687, "c": 8.524, "alpha": 71.95, "beta": 90.04, "gamma": 79.47}, "sites": [["Li", "2i", 0.4601, 0.3612, 0.1752], ["Pb", "1a", 0, 0, 0], ["Np", "1b", 0, 0, 0.5], ["Cl", "2i", 0.1175, 0.2274, 0.6711], ["Cl", "2i", 0.1146, 0.2467, 0.2132], ["Cl", "2i", 0.369, 0.7544, 0.556], ["Cl", "2i", 0.4056, 0.7331, 0.0524]], "relaxed_in": "r²SCAN+U (U = 1 eV on Np)", "starting_structure": "a calculated one from the Alexandria database"}, "values": {"filled_shells": {"Pb 6s": {"electrons_per_atom": 2.0, "centre_eV": -5.94, "lower_mark_eV": -7.2, "upper_mark_eV": -0.5}, "Pb 6p": {"electrons_per_atom": 1.2, "centre_eV": null, "lower_mark_eV": null, "upper_mark_eV": -1.7}, "Np 6d": {"electrons_per_atom": 2.1, "centre_eV": null, "lower_mark_eV": null, "upper_mark_eV": -1.9}, "Np 5f": {"electrons_per_atom": 3.8, "centre_eV": -1.21, "lower_mark_eV": -2.2, "upper_mark_eV": -0.5}, "Cl 3p": {"electrons_per_atom": 5.4, "centre_eV": -1.85, "lower_mark_eV": -3.1, "upper_mark_eV": -0.8}}, "shares_within_0.3_eV_of_the_valence_band_top_percent": {"Cl 3p": 75, "Pb 6s": 14, "Np 5f": 9, "Np 6d": 1, "the rest": 1}, "shares_within_0.3_eV_of_the_conduction_band_bottom_percent": {"Np 5f": 84, "Cl 3p": 14, "the rest": 2}, "shares_of_the_highest_filled_state_percent": {"Cl 3p": 70, "Np 5f": 16, "Pb 6s": 13, "the rest": 1}, "shares_of_the_lowest_empty_state_percent": {"Np 5f": 87, "Cl 3p": 11, "the rest": 2}, "other_spins_edge_below_the_valence_band_top_eV": 0.18, "other_spins_edge_above_the_conduction_band_bottom_eV": 0.68, "top_and_bottom_have_opposite_spins": false}, "ground_state": {"method": "r²SCAN+U", "program": "dft", "energy_above_hull_meV_per_atom": 28, "magnetic_order": "ferromagnetic", "kind_of_order_is_decided_in_this_method": false}, "notes_on_the_results": {"notes": ["Part of Pb 6p lies far down, among the s bands, which pull its lower mark down to −13.9 eV, and can pull its centre too, which comes out at −4.11 eV, so neither is given as a value.", "Part of Np 6d lies far down, among the s bands, which pull its lower mark down to −14.3 eV, and can pull its centre too, which comes out at −4.89 eV, so neither is given as a value.", "The remaining notes are on the crystal's structure and ground state.", "The magnetic order is undecided, since the lowest states are too close to rank with confidence.", "The electrons with a U may settle in several states, and this is the lowest that a search found in this cell."]}, "run_times": {"this_property": ["r²SCAN+U single point with density of states (12 atoms, 48 k-points, 567-point k-mesh for the density of states, spin-polarised): 2.3 min on 16 vCPUs (Intel Xeon)."]}}